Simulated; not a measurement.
{"formula": "LaSc2Pd4Al", "space_group": "R-3m", "property": "orbital make-up of the electronic states", "method": {"name": "r²SCAN, with Löwdin's projections of the states", "program": "our DFT code", "known_error": "In our tests on 61 crystals, our DFT code and VASP agreed within 0.05 eV on a centre and 1 point on a share nine times in ten, but another choice of orbitals often changes a share by 10 to 60% of itself, and typically moves a centre by 0.1 eV, or by 0.3 for an early metal's d and 0.7 for a metal's p."}, "notes": ["Our DFT code projects the states on free atoms' orbitals, made orthogonal by Löwdin's method, and our own script averages over energy, so counts and shares are approximate.", "A shell's centre is the mean energy of the middle 80% of its filled states, over all its element's atoms, and its marks are the means around their 10% and 90% points. Its count includes its share of the bonds, so a formally empty shell has one too.", "Energies are from the Fermi level, and states are counted down to −12 eV, or −17 for La 5d, Sc 3d and Al 3p. A shell may have gaps between its marks, so its centre is a mean and needn't be a level. Weight in a distant band can pull a mark far out, and the centre too.", "Densities of states are of both spins, and are converged to about 5%, except beside narrow peaks and in dips. Those at the Fermi level are averaged over about 0.1 eV, so beside a steep edge they take in its tail.", "The rest of the states lies in shells that aren't named, such as most elements' outer s, or in no orbital, as between the atoms. Most metals' empty p shells aren't projected on, so their neighbours' counts and shares take in part of that weight.", "The d shells of La and Sc are wide enough to take in part of the neighbours' states, so their weight in the filled states and at the Fermi level can be too high.", "The f shell of La is empty in the free atom, so its count is mixed in from other states, and its weight in the filled states and at the Fermi level depends much on the projection."], "values": {"filled_shells": {"La 5d": {"electrons_per_atom": 2.1, "centre_eV": -1.89, "lower_mark_eV": -4.2, "upper_mark_eV": -0.3}, "La 4f": {"electrons_per_atom": 0.1, "centre_eV": -1.83, "lower_mark_eV": -4.0, "upper_mark_eV": -0.2}, "Sc 3d": {"electrons_per_atom": 1.7, "centre_eV": -2.42, "lower_mark_eV": -4.8, "upper_mark_eV": -0.2}, "Pd 4d": {"electrons_per_atom": 9.3, "centre_eV": -3.6, "lower_mark_eV": -4.7, "upper_mark_eV": -2.5}, "Al 3p": {"electrons_per_atom": 2.4, "centre_eV": -3.39, "lower_mark_eV": -5.4, "upper_mark_eV": -0.3}}, "states_at_the_fermi_level_per_eV_per_atom": 0.61, "mean_states_per_eV_per_atom_in_ranges_from_the_fermi_level": {"−1.5 to 0 eV": 0.51, "−0.3 to 0 eV": 0.59, "0 to 0.3 eV": 0.66, "0 to 1.5 eV": 0.72}, "shares_at_the_fermi_level_percent": {"Sc 3d": 36, "La 5d": 19, "Al 3p": 12, "Pd 4d": 10, "La 4f": 2, "the rest": 22}, "states_at_the_fermi_level_per_eV_per_atom_of_its_element": {"La 5d": 0.91, "La 4f": 0.078, "Sc 3d": 0.88, "Pd 4d": 0.12, "Al 3p": 0.58}}, "structure": {"cell": {"a": 4.542, "c": 26.075}, "sites": [["La", "3a", 0, 0, 0], ["Sc", "6c", 0, 0, 0.2361], ["Pd", "6c", 0, 0, 0.1338], ["Pd", "6c", 0, 0, 0.4024], ["Al", "3b", 0, 0, 0.5]], "relaxed_in": "r²SCAN", "starting_structure": "a calculated one from the Alexandria database"}, "ground_state": {"method": "r²SCAN", "program": "our DFT code", "energy_above_hull_meV_per_atom": 56, "magnetic_order": "none"}, "notes_on_the_results": {"notes": ["Within 1.5 eV of the Fermi level the density of states, per eV and atom and averaged over about 0.1 eV, is highest (1.05) at +1.15 eV. Within 1.5 eV of the Fermi level it is lowest (0.20) at the lower end of that range."]}, "run_times": {"this_property": ["Our DFT code, r²SCAN single point with density of states (8 atoms, 9×9×9 k-mesh, 17×17×17 k-mesh for the density of states): 28 s on 16 vCPUs (AMD EPYC)."]}}